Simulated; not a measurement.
{"formula": "USi2", "space_group": "I4_1/amd", "property": "relaxed structure and ground state", "method": {"name": "LAK", "program": "VASP 6.6.1", "in_general": "The crystal is relaxed with density functional theory in VASP, a plane-wave PAW code, using LAK, a meta-GGA functional, with spin. DFT starts from a learned potential's guess (PET-MAD or PET-OMat) where that lies near the starting structure, and from the starting structure too where the guess goes far. A few collinear magnetic orders are tried wherever a moment survives, and the relaxation keeps the starting symmetry unless such an order lowers it. All this is at 0 K, for perfectly ordered crystals, without zero-point energy, spin–orbit coupling, a Hubbard U or long-range dispersion forces. VASP gives the energies, forces and stresses, and our own optimiser moves the atoms and the cell, with the stress corrected for the finite cutoff.", "caveats": ["The moments on uranium are the spins alone, without the orbital moment, which opposes the spin and is usually as large or larger. The real moments on uranium, and their order, may be quite different, and in many such metals they vanish.", "Spin–orbit coupling, which is left out, splits the 5f bands of uranium, and DFT can miss strong correlation in them, so the real states at the Fermi level may be quite different.", "Real samples usually lack some of their Si. This is the ideal structure, with none missing."]}, "notes": ["The moments on uranium are the spins alone, without the orbital moment, which opposes the spin and is usually as large or larger. The real moments on uranium, and their order, may be quite different, and in many such metals they vanish.", "Uranium has no stable isotope, so this crystal is radioactive."], "caution": "Some of these results are doubtful; see the notes after them.", "structure": {"origin_choice": 2, "cell": {"a": 4.032, "c": 14.069}, "sites": [["U", "4a", 0, 0.75, 0.125], ["Si", "8e", 0, 0.25, 0.2919]], "relaxed_in": "LAK", "starting_structure": "a calculated one from the Materials Project", "before_relaxation": {"left_out_as_compressed": true, "compared_with": "the relaxed cell, which is over 3% larger"}}, "values": {"volume_Å3_per_atom": 19.06, "density_g_per_cm3": 8.54, "formation_energy_eV_per_atom": -0.457, "band_gap_eV": 0.0, "magnetic_order": "antiferromagnetic", "net_spin_moment_μB_per_formula_unit": 0.0, "largest_atomic_spin_moment_μB": 2.26}, "notes_on_the_results": {"notes": ["Relaxed USi₂: space group I4_1/amd, 6 atoms in the primitive cell, 19.06 Å³ per atom, 8.54 g/cm³", "Neighbours: U has 12 Si (8 at 3.08 and 4 at 3.09 Å). Si has 3 Si at 2.34 Å and 6 U (4 at 3.08 and 2 at 3.09 Å).", "Formation energy: −0.457 eV per atom, from distorted γ-U (space group Fmmm, antiferromagnetic in LAK, unlike the real metal; LAK puts this form 40 meV per atom lower than α-U) and Si (space group Fd-3m).", "Magnetism: antiferromagnetic, with no net moment. Spins are opposed in half of the U–U pairs at 4.03 Å and in 1/4 at 4.05 Å. The spins form (101) layers 1.0 to 2.9 Å apart, two up and two down. The moments within atomic spheres, whose radii are about 0.4 of each atom's shortest bond and so grow with it, are U ±2.26 μB.", "This is the lowest state found from seven collinear starts. On the structure to which parallel spins first relaxed, rougher runs with fewer k-points give the states these energies in meV per U, by the share of U–U pairs that are opposed: half at 4.00 Å and 3/4 at 4.12 Å, −35; none at 4.00 Å and all at 4.12 Å, −13.5; parallel, 0; none at 4.00 Å and half at 4.12 Å, +8.2; this order (half at 4.00 Å and 1/4 at 4.12 Å), +9.1; all at 4.00 Å and half at 4.12 Å, +60. With each relaxed and with the full k-points, this state lies 38 meV per U below parallel spins. The order that is lowest in the list ends 10.2 meV per U above this one. The list leaves out the state without moments, which lies at +650.", "The fillings of the 5f orbitals in these states weren't compared, so some of the difference between them may not be a coupling of the spins. A test from parallel spins can end in the filling that they have here, and so can't rule that out.", "Parallel spins gain 20 meV per U by a distortion that changes the crystal's symmetry, to which an opposed order led, and the comparison allows for that. Much of that gain may come from another filling of the f orbitals, and not from the atoms' moves.", "This order strains the crystal by up to 1.0% and shifts atoms by up to 0.03 Å, which is averaged out in the structure above.", "Band gap (LAK): none, so it is a metal. The density of states at the Fermi level, averaged over about 0.1 eV, is 0.82 per eV per atom. Spin–orbit coupling, which is left out, splits the 5f bands of uranium, and DFT can miss strong correlation in them, so the real states at the Fermi level may be quite different."]}, "run_times": {"this_calculation": ["VASP, LAK single point, 8 runs: from 77 s (6 atoms, 243 k-points, light settings) to 20 min (12 atoms, 128 k-points, spin-polarised, light settings) on 4 vCPUs, summing to 45 min.", "VASP, LAK single point, 9 runs (12 atoms, spin-polarised): from 6.0 min (144 k-points, light settings) to 78 min (225 k-points) on 16 vCPUs, summing to 3.7 h.", "The learned potential PET-OMat, finite-difference Hessian to precondition DFT's relaxation, 7 runs: from 8 s (12 atoms) to 15 s (6 atoms) on 4 vCPUs, summing to 79 s.", "VASP, LAK relaxation, 5 runs (spin-polarised): from 5.0 min (6 atoms, 243 k-points, 5 steps) to 5.2 h (12 atoms, 96 k-points, 15 steps) on 16 vCPUs, summing to 7.4 h.", "VASP, LAK relaxation, 2 runs (12 atoms, 225 k-points, spin-polarised): 29 min (3 steps) and 49 min (4 steps) on 32 vCPUs (AMD EPYC).", "VASP, LAK single point with band energies (12 atoms, 225 k-points, bands at 168 k-points, spin-polarised): 35 min on 16 vCPUs (Intel Xeon).", "Together these used 233 vCPU-hours."]}}